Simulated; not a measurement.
{"formula": "SrMgIrZn", "space_group": "R3m", "property": "relaxed structure and formation energy", "method": {"name": "r²SCAN", "program": "our DFT code", "known_error": "On alloys and other crystals with few anions or none in our tests, it missed measured formation enthalpies by 0.05 eV per atom and volumes by 1.5% on average. Its competing phases and elements may have used any of our builds. Put on one zero, their energies agreed within 0.13 meV per atom in nine of ten, but about one magnetic run in fifty ended in another state."}, "notes": ["A learned potential took the relaxation's first steps, and DFT finished it. No distortion of lower symmetry was looked for, except any that an order of spins or orbitals brings, so the crystal may be unstable against one.", "The values with spin–orbit coupling rest on a further run, with no atom moved. All the others leave it out. In our tests on six compounds, our DFT code and VASP differed by 0.01 eV per atom on average in the coupling's effect on the formation energy.", "The hull is built from a list of measured and predicted phases of these elements, in the same method. Most of those were relaxed by a learned potential and then loosely by DFT, which in a few left the potential's cell as it was.", "In our tests the cohesive energies of 22 transition metals missed by 0.4 eV per atom on average, and a compound carries its elements' errors in proportion.", "The states at the Fermi level are averaged over about 0.1 eV.", "The formation energy is relative to fcc Sr (ferromagnetic in r²SCAN, unlike the real metal; the moments lower that metal by about 8 meV per Sr atom), hcp Mg, fcc Ir and hcp Zn.", "Our list of phases has no other structure of this formula, so none was compared."], "structure": {"cell": {"a": 4.421, "c": 16.77}, "sites": [["Sr", "3a", 0, 0, 0], ["Mg", "3a", 0, 0, 0.1885], ["Ir", "3a", 0, 0, 0.803], ["Zn", "3a", 0, 0, 0.4636]], "relaxed_in": "r²SCAN", "before_relaxation": {"source": "a calculated one from the Alexandria database", "space_group": "R3m", "cell": {"a": 4.466, "c": 16.723}, "sites": [["Sr", "3a", 0, 0, 0], ["Mg", "3a", 0, 0, 0.1904], ["Ir", "3a", 0, 0, 0.8029], ["Zn", "3a", 0, 0, 0.4636]]}}, "values": {"formation_energy_eV_per_atom": -0.29, "energy_above_hull_meV_per_atom": 87, "cohesive_energy_eV_per_atom": 3.32, "band_gap_eV": 0.0, "states_at_fermi_level_per_eV_per_atom": 0.48, "unenhanced_sommerfeld_coefficient_mJ_per_K2_per_mol_of_atoms": 1.13, "density_g_per_cm3": 6.49, "volume_Å3_per_atom": 23.65, "magnetic_order": "none", "formation_energy_with_spin_orbit_eV_per_atom": -0.273, "band_gap_with_spin_orbit_eV": 0.0, "states_at_fermi_level_with_spin_orbit_per_eV_per_atom": 0.53, "dimensions_of_bonding": 3, "is_polar": true, "nearest_neighbours_Å": {"Ir–Zn": 2.55, "Mg–Ir": 2.7, "Sr–Mg": 3.16}, "neighbours": {"Sr": "4 Mg (1 at 3.16 and 3 at 3.52 Å), 4 Ir (1 at 3.30 and 3 at 3.43 Å) and 3 Zn at 3.36 Å", "Mg": "3 Ir at 2.70 Å, 3 Zn at 2.73 Å and 4 Sr (1 at 3.16 and 3 at 3.52 Å)", "Ir": "3 Zn at 2.55 Å, 3 Mg at 2.70 Å and 4 Sr (1 at 3.30 and 3 at 3.43 Å)", "Zn": "3 Ir at 2.55 Å, 3 Mg at 2.73 Å and 3 Sr at 3.36 Å"}, "lowest_mixture_of_other_formulas": [{"formula": "Mg2IrZn", "space_group": "Cmcm", "share_of_atoms": 0.5, "formation_energy_eV_per_atom": -0.406, "structure_is_by_analogy": true}, {"formula": "Sr2IrZn", "space_group": "R3m", "share_of_atoms": 0.5, "formation_energy_eV_per_atom": -0.349, "structure_is_from": "OQMD"}], "energy_above_that_mixture_meV_per_atom": 87}, "notes_on_the_results": {"notes": ["No lower state came from starting with parallel or opposed spins. The first, coarse run had moments, which died in the relaxation."]}, "run_times": {"relaxation_and_ground_state": ["The learned potential PET-MAD, first guess at the structure, which DFT may not use (4 atoms): 10 s on 4 vCPUs (AMD EPYC).", "Our DFT code, r²SCAN single point, 8 runs: from 6 s (4 atoms, 320 k-points, light settings) to 29 s (8 atoms, 160 k-points, spin-polarised, light settings) on 4 vCPUs (AMD EPYC), summing to 1.7 min.", "Our DFT code, r²SCAN single point (8 atoms, 256 k-points, spin-polarised, light settings): 12 s on 16 vCPUs (AMD EPYC).", "Our DFT code, r²SCAN relaxation, 3 runs (4 atoms): from 13 s to 15 s (both of those: 500 k-points, spin-polarised, 6 steps) on 16 vCPUs (AMD EPYC), summing to 42 s.", "Our DFT code, r²SCAN single point with band energies (4 atoms, 675 k-points, bands at 264 k-points): 21 s on 4 vCPUs (AMD EPYC).", "Our DFT code, r²SCAN single point with density of states (4 atoms, 1,568 k-points): 21 s on 4 vCPUs (AMD EPYC).", "Our DFT code, r²SCAN+SOC single point with density of states (4 atoms, 1,568 k-points): 24 s on 16 vCPUs (AMD EPYC).", "Together these used 31 vCPU-minutes."]}}